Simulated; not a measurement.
{"formula": "Sb10Se3", "space_group": "R-3m", "property": "band gap", "method": {"name": "HSE06, without phonons or spin–orbit coupling, but for the values that name the coupling", "program": "dft", "known_error": "In our tests HSE06 closed several narrow gaps, of up to 0.3 eV, and an optical one of 0.75 eV. A zero can also be false where the real crystal has a lower symmetry."}, "notes": ["The calculation keeps the crystal's symmetry, so it could miss a gap that needs orbitals or charges to order, or atoms to pair."], "caution": "The crystal's structure or ground state is in some doubt; see the notes after the results.", "structure": {"cell": {"a": 4.228, "c": 74.199}, "sites": [["Sb", "6c", 0, 0, 0.0761], ["Sb", "6c", 0, 0, 0.1505], ["Sb", "6c", 0, 0, 0.2363], ["Sb", "6c", 0, 0, 0.3097], ["Sb", "6c", 0, 0, 0.4629], ["Se", "3a", 0, 0, 0], ["Se", "6c", 0, 0, 0.3766]], "relaxed_in": "r²SCAN+rVV10", "starting_structure": "a calculated one, made by putting other elements into a structure from the Materials Project or the Crystallography Open Database and relaxing it with the learned potential PET-OMat"}, "values": {"band_gap_eV": 0.0, "band_gap_with_spin_orbit_eV": 0.0}, "ground_state": {"method": "r²SCAN+rVV10", "program": "dft", "energy_above_hull_meV_per_atom": 18, "band_gap_eV": 0.0, "band_gap_with_spin_orbit_eV": 0.0, "magnetic_order": "none"}, "notes_on_the_results": {"notes": ["The valence and conduction bands overlap, by at least 0.16 eV.", "When HSE06 is made self-consistent with spin–orbit coupling, any gap is still under 0.05 eV.", "The remaining notes are on the crystal's structure and ground state.", "The ground state's bands, in r²SCAN+rVV10, touch or overlap only slightly, and that functional can close a real gap."]}, "run_times": {"this_property": ["HSE06 single point with band energies (13 atoms, 49 k-points, bands at 12 k-points): 6.0 min on 16 vCPUs (AMD EPYC).", "HSE06+SOC single point with band energies (13 atoms, 49 k-points, bands at 3 k-points): 9.4 min on 16 vCPUs (AMD EPYC).", "Together these used 4.1 vCPU-hours."]}}